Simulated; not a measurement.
{"formula": "Sr4CoO6", "space_group": "R-3c", "property": "band gap and magnetic moments under pressure", "method": {"name": "r²SCAN+U (U = 2.3 eV on Co), from cells of slightly less and more volume with the shape and atoms relaxed, at 0 K", "program": "dft", "known_error": "In our tests of r²SCAN on nine mostly stiff crystals without moments, the gap's dE/d ln V was on average 1.0 eV from the measured one and its dE/dP 7 meV per GPa, though a soft crystal's error per GPa can be many times that, and those tests say nothing of a magnet's slopes."}, "notes": ["The remaining notes are on the crystal's structure and ground state.", "In our tests on oxides, the gap in r²SCAN with a U missed measured ones by 0.5 eV on average, and was about as often too wide as too narrow.", "r²SCAN+U can choose the wrong magnetic order, or give one to a crystal that really has none."], "caution": "The crystal's structure or ground state is in some doubt; see the notes after the results.", "values": {"gap_slope_with_pressure_meV_per_GPa": 10.9, "gap_slope_with_log_volume_eV": -1.1, "least_direct_gap_slope_with_log_volume_eV": -1.05, "log_moment_slope_with_log_volume": 1.56, "hydrostatic_bulk_modulus_GPa": 101}, "structure": {"cell": {"a": 9.593, "c": 11.82}, "sites": [["Sr", "6a", 0, 0, 0.25], ["Sr", "18e", 0.3703, 0, 0.25], ["Co", "6b", 0, 0, 0], ["O", "36f", 0.0244, 0.1777, 0.4048]], "relaxed_in": "r²SCAN+U (U = 2.3 eV on Co)", "starting_structure": "a guess, made by putting other elements into another crystal's structure, and relaxing or resizing it with learned potentials"}, "ground_state": {"method": "r²SCAN+U", "program": "dft", "energy_above_hull_meV_per_atom": 20, "band_gap_eV": 1.49, "magnetic_order": "ferromagnetic", "kind_of_order_is_decided_in_this_method": false}, "notes_on_the_results": {"notes": ["With 2% less and more volume (steps of 0.02 in ln V), and the shape and atoms relaxed, in the same magnetic order, the pressure changes by +2.13 and −1.93 GPa, which is a bulk modulus of 101 GPa. Each 1% of volume changes a by 0.36% and c by 0.28%.", "The r²SCAN+U gap changes by +22 meV when squeezed and by −22 meV when stretched, so dE/d ln V is −1.10 eV and dE/dP is 10.9 meV per GPa.", "The least direct gap changes by +21 meV when squeezed and by −21 meV when stretched, so its dE/d ln V is −1.05 eV and its dE/dP is 10.4 meV per GPa.", "The integral of the spin density's size, which is 0.16 μB per atom, changes by −3.05% when squeezed and by +3.18% when stretched, so d ln m/d ln V is 1.56. The net moment doesn't change.", "The remaining notes are on the crystal's structure and ground state.", "The magnetic order is undecided, since the lowest states are too close to rank with confidence.", "The gap depends on the order: in r²SCAN+U and on the same k-points, another state, with opposed spins and no net moment, has a gap that is 0.12 eV wider."]}, "run_times": {"this_property": ["r²SCAN+U relaxation in a fixed cell, 7 runs (22 atoms, 128 k-points, spin-polarised): from 28 s (1 step) to 69 s (4 steps) on 16 vCPUs (AMD EPYC), summing to 6.0 min.", "r²SCAN+U single point with band energies, 3 runs (22 atoms, 128 k-points, bands at 48 k-points, spin-polarised): 25 to 44 s each on 16 vCPUs (AMD EPYC), summing to 1.7 min.", "Together these used 2.0 vCPU-hours."]}}